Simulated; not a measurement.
{"formula": "TiGeO4", "space_group": "Cmmm", "property": "point defect", "of": {"defect": "O vacancy", "site": ["O", "4h", 0.2002, 0, 0.5]}, "method": {"name": "DD-RSH-CAM supercell at one k-point, with the atoms held where r²SCAN left them after a search in PBEsol, and corrected for its size", "program": "Our DFT code for the hybrid's energies, with VASP 6.6.1 for the search and the defect's orbitals, our DFT code for the band gap and the permittivities, and pydefect 0.10.1 for the correction", "known_error": "Seven anion vacancies' levels were 0.2 eV from measured ones on average. Those checks against measurement, and any on this hybrid's levels in the notes, took its energies from VASP, and weren't repeated with our DFT code's, which are used here."}, "notes": ["The remaining notes are on the crystal's structure and ground state.", "The gap in r²SCAN is typically 20 to 30% too narrow, by our tests."], "caution": "Some of these results are doubtful; see the notes after them.", "values": {"host_band_gap_eV": 3.89, "stable_charges": [2, 1, 0], "further_charges_may_be_stable": true, "transition_levels": [{"charges": "+2/+1", "above_valence_band_eV": 3.6, "below_conduction_band_eV": 0.29}, {"charges": "+1/0", "above_valence_band_eV": 3.65, "below_conduction_band_eV": 0.23}]}, "structure": {"cell": {"a": 6.384, "b": 6.42, "c": 2.894}, "sites": [["Ti", "2a", 0, 0, 0], ["Ge", "2c", 0.5, 0, 0.5], ["O", "4h", 0.2002, 0, 0.5], ["O", "4i", 0, 0.3098, 0]], "relaxed_in": "r²SCAN", "starting_structure": "a calculated one, made by putting other elements into a structure from the Materials Project or the Crystallography Open Database and relaxing it with the learned potential PET-OMat"}, "ground_state": {"method": "r²SCAN", "program": "our DFT code", "energy_above_hull_meV_per_atom": 15, "magnetic_order": "none"}, "notes_on_the_results": {"notes": ["Charges from +2 to 0 were calculated, in a supercell of 78 atoms whose images lie 9.5 Å apart. There, at one mean-value k-point, away from Γ, VASP relaxed seven defect structures with PBEsol, and then, with r²SCAN, the best at each charge that the defect held. A relaxation stops, often at its first step in the second functional, once it is predicted to gain under 4 meV more in the first or 8 meV in the second, and that gain is counted. One that runs out of steps may have up to 50 meV left. The size correction (after Kumagai and Oba) uses a static permittivity of 23 to 109 by axis. Of two sites it is on the one that is lowest at a charge of +2, by 0.11 eV in PBEsol. Its other charges were started only there, and on another site its levels may differ.", "VASP then ran DD-RSH-CAM on three of the defect's structures and on the perfect cell, with the atoms held. Those are the states that were stable in r²SCAN or might become so, and the hybrid hasn't tested any other charge. The valence-band top is the perfect cell's highest level, moved by r²SCAN's step from its k-point to the true top, and the gap of 3.9 eV is DD-RSH-CAM's by our DFT code. DD-RSH-CAM's share of exact exchange falls from 100% at short range to 19% at long range, which is the inverse of the crystal's electronic permittivity, and is half way between at 0.3 Å. Where a band edge is made of d levels whose shell isn't full, DD-RSH-CAM's gap can be far too wide: by 1 to 3 eV in the monoxides from MnO to NiO (Liu et al., 2020, J. Phys.: Condens. Matter 32, 015502). In our tests it is 0.7 eV too wide in TiO₂, whose shell is empty, and in LiCoO₂, whose cobalt has no moment, it is 6.5 eV where HSE06 gives 4.2. Our DFT code then ran each of VASP's DD-RSH-CAM supercells again, with its own PAW files, starting from VASP's spins, and sought no other spin. The hybrid's energies and forces, the potentials for its size corrections and the perfect cell's levels are all our DFT code's. VASP's runs give only the shapes and heights of the defect's orbitals, which decide whether a state counts, and the atoms' shares of the spin.", "As the Fermi level rises through the gap, the defect's charge goes from +2 to +1, then 0. (+2/+1) lies 3.60 eV above the valence-band top and 0.29 eV below the conduction-band bottom. (+1/0) lies 3.65 eV above the valence-band top and 0.23 eV below the conduction-band bottom. No negative state was found to be stable in the gap.", "Counting from the valence-band top, the study from r²SCAN's energies, in HSE06's gap of 2.9 eV, has (+2/+1) at 2.70 eV; (+1/0) at 2.79 eV. That puts (+2/+1) 0.20 eV and (+1/0) 0.10 eV below HSE06's conduction-band bottom. That study's energy at a charge of +1 isn't plain r²SCAN's, whose self-interaction tends to spread a carrier. The trapped electron's energy is taken from its orbital, as calculated in the same structure without that carrier.", "At a charge of +2, its nearest Ge (at first 1.91 Å away) moves about 0.25 Å outwards, and its 2 nearest Ti (at first 1.93 Å away) move about 0.25 Å outwards. At a charge of +1, with one unpaired electron and 72% of the atoms' spin on two Ti, its nearest Ge (at first 1.91 Å away) moves about 0.25 Å outwards, and its 2 nearest Ti (at first 1.93 Å away) move about 0.25 Å outwards. At a charge of 0, its nearest Ge (at first 1.91 Å away) moves about 0.7 Å inwards, and its 2 nearest Ti (at first 1.93 Å away) move about 0.15 Å outwards.", "At a charge of +1, DD-RSH-CAM leaves a force of 1.1 eV/Å, net of any in the perfect cell, on an atom, so that state might gain up to some tenths of an eV by relaxing.", "No run was made at a negative charge, since the search stops where PBEsol shows no level of the defect's own for more electrons, so such a state isn't ruled out.", "The charge +1 is stable by only 0.02 eV, which is within this method's error, so it may not be stable at all."]}, "run_times": {"this_property": ["Our DFT code, r²SCAN DFPT permittivity and Born charges with their ground state (6 atoms, 252 k-points, further k-points of its own for the field's response): 15 s on 4 vCPUs (AMD EPYC 9R45).", "Our DFT code, RPA@r²SCAN dielectric matrix at one q-point with its ground state (6 atoms, 8 k-points, 532 empty bands, 150 eV screening cutoff): 6 s on 4 vCPUs (AMD EPYC).", "Our DFT code, DD-RSH-CAM single point (6 atoms, 200 k-points): 18 s on 16 vCPUs (AMD EPYC).", "Our DFT code, DD-RSH-CAM's screened stand-in single point with band energies (6 atoms, 200 k-points, bands at 1 k-point): 29 s on 16 vCPUs (AMD EPYC).", "Our DFT code, r²SCAN single point (6 atoms, 144 k-points): 5 s on 4 vCPUs (Intel Xeon 6975P-C).", "Our DFT code, HSE06 single point with band energies (6 atoms, 200 k-points, bands at 1 k-point): 20 s on 16 vCPUs (Intel Xeon).", "Our DFT code, r²SCAN single point with band energies (6 atoms, 432 k-points, bands at 4 k-points): 5 s on 4 vCPUs (AMD EPYC 9R45).", "Our DFT code, r²SCAN DFPT Γ-point phonons, permittivity and Born charges with their ground state (6 atoms, 252 k-points, further k-points of its own for the field's response): 43 s on 4 vCPUs (Intel Xeon 6975P-C).", "Our DFT code, r²SCAN DFPT Γ-point phonons with their ground state (6 atoms, 1,000 k-points): 91 s on 4 vCPUs (Intel Xeon Platinum 8488C).", "pydefect, finite-size charge corrections, 13 runs: 2 to 4 s each on 4 vCPUs, summing to 35 s.", "Our DFT code, DD-RSH-CAM single point of a supercell, 4 runs (1 k-point): from 96 s (77 atoms) to 15 min (77 atoms, spin-polarised) on 4 vCPUs (Intel Xeon), summing to 22 min.", "Its runs, timed or not, include those on the perfect crystal, and the semilocal search for the defect's structures."]}}